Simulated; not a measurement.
{"formula": "Sr2NF", "space_group": "Fd-3m", "property": "point defect", "of": {"defect": "S on F's site"}, "method": {"name": "r²SCAN supercell at one k-point, searched from several starting structures in PBEsol, corrected for its size, and set against HSE06's band edges", "program": "VASP 6.6.1, with our DFT code for the band edges and the permittivity, and pydefect 0.10.1 for the correction", "known_error": "Twenty-four acceptors' levels were 0.26 eV from measured ones on average, and mostly too deep, and localised holes were up to 0.8 eV too deep; formation energies were 0.5 eV off for Schottky and Frenkel pairs, nearly all in halides, and a like calculation of neutral oxygen vacancies was 0.8 eV off."}, "notes": ["Charges from +1 to −1 were calculated, in a supercell of 64 atoms whose images lie 10.6 Å apart. There, at one mean-value k-point, away from Γ, VASP relaxed six defect structures with PBEsol, and then, with r²SCAN, the best at each charge that the defect held. A relaxation stops, often at its first step in the second functional, once it is predicted to gain under 4 meV more in the first or 8 meV in the second, and that gain is counted. One that runs out of steps may have up to 50 meV left. The size correction (after Kumagai and Oba) uses a static permittivity of 21.", "The remaining notes are on the crystal's structure and ground state.", "The gap in r²SCAN is typically 20 to 30% too narrow, by our tests."], "caution": "Some of these results are doubtful; see the notes after them.", "structure": {"origin_choice": 2, "cell": {"a": 10.644}, "sites": [["Sr", "32e", 0.2411, 0.2411, 0.2411], ["N", "16c", 0, 0, 0], ["F", "16d", 0.5, 0.5, 0.5]], "relaxed_in": "r²SCAN", "starting_structure": "a calculated one from the Open Quantum Materials Database"}, "values": {"host_band_gap_eV": 2.45, "stable_charges": [0, -1], "further_charges_may_be_stable": true, "transition_levels": [{"charges": "0/-1", "above_valence_band_eV": 0.79, "below_conduction_band_eV": 1.66, "kind": "hole localised at the defect"}], "formation_energy_with_fermi_level_at_valence_band_top_eV": {"0": 1.64, "-1": 2.42}, "formation_energy_with_fermi_level_in_mid_gap_eV": 1.2, "growth_for_these_energies": {"favours_the_defect": "most", "chemical_potentials_from_elements_at_0_K_eV": {"S": -4.42, "F": -6.23}, "in_equilibrium_with": ["N₂ gas at 1000 K and 1 bar", "solid Sr₂N from the Materials Project", "solid SrS from the Materials Project"]}, "unpaired_electrons": {"0": 1, "-1": 0}, "capture_of_a_carrier": {"charge_before": 0, "captures": "electron", "zero_phonon_line_eV": 1.66, "relaxation_energy_eV": 0.63, "mean_phonon_energy_meV": 40, "huang_rhys_factor": 15.8, "classical_barrier_to_nonradiative_capture_eV": 0.41, "emission_peak_if_radiative_eV": 1.03, "emission_width_at_300_K_eV": 0.47}}, "ground_state": {"method": "r²SCAN", "program": "our DFT code", "energy_above_hull_meV_per_atom": 0, "magnetic_order": "none"}, "notes_on_the_results": {"notes": ["Aligned by the mean electrostatic potential, HSE06's valence-band top lies 0.51 eV below r²SCAN's, and its conduction-band bottom 0.18 eV above r²SCAN's, whose gap is 1.76 eV with the supercell's settings. Unless it is said below, a deep level stays put while those edges move, so its depth changes by that edge's shift.", "At the level (0/−1) the hole is localised on a single N (one with 6 Sr neighbours). Its energy is taken from the orbital that it empties, in the distorted cell with that orbital filled, since r²SCAN would spread it out, and moves with the valence-band top from r²SCAN to HSE06. It isn't known whether the defect can turn positive, since no starting structure put a second hole into the first one's distortion.", "At a charge of −1, it has 6 Sr at 2.83 Å, where F had 6 Sr at 2.76 Å. At a charge of 0 the defect has the localised hole. 66% of its orbital is on one N, with 18% in all on two Sr nearby. The N's 6 bonds to Sr, of 2.50 to 2.59 Å, lengthen by between 0.00 and 0.10 Å.", "At a charge of 0 the defect can capture an electron from the conduction-band bottom, which frees 1.66 eV. The atoms then move, by 2.0 amu^½ Å in mass-weighted distance, and give 0.63 eV to phonons, so the emission peaks at 1.03 eV. Of that relaxation, 0.34 eV is the correction for the cell's size, mostly for the ions' polarisation beyond it. The motion and its forces are only those within the cell. By the forces that set off that motion, the phonons' mean energy is 40 meV, and so the Huang–Rhys factor is 16. That makes the band 0.38 eV wide at half its height in the cold, and 0.47 eV at 300 K. The two states' parabolas cross 0.41 eV up, which is the classical barrier to capture without light. Any error in HSE06's gap passes into these energies. Stiff modes rule the phonons' mean energy, so the Huang–Rhys factor is a lower bound. In our tests in GaN, this method's emission peaks were 0.15 to 0.9 eV too low.", "By this method a hole also traps itself in the perfect crystal, by 0.45 eV, so no more than the rest of its depth binds it to the defect.", "F₂ and N₂ are taken as no richer than at 1000 K and 1 bar, and all else is at 0 K. With the Fermi level less than 0.02 eV below the conduction-band bottom its energy is below zero, so it would form until it had pushed the Fermi level back.", "Only the nearest neighbours are listed, so longer bonds may be left out. HSE06 often makes so wide a gap too narrow, by a few tenths of an eV or, in the widest, by over 2 eV, so levels may lie further from one edge or both than is given, and one just inside the true gap may be missed. The edges' error also passes into the formation energies of charged states, and of those with a shallow or localised carrier.", "Another form of this crystal is 2 meV per atom lower, so this one may be unstable to a distortion that this supercell can't hold."]}, "run_times": {"this_property": ["Our DFT code, r²SCAN single point (16 atoms, 3×3×3 k-mesh): 6 s on 4 vCPUs (AMD EPYC).", "Our DFT code, HSE06 single point with band energies (16 atoms, 3×3×3 k-mesh, bands at 2 k-points): 37 s on 16 vCPUs (AMD EPYC).", "Our DFT code, r²SCAN single point with band energies (16 atoms, 4×4×4 k-mesh, bands at 4 k-points): 9 s on 4 vCPUs (AMD EPYC).", "Our DFT code, r²SCAN DFPT Γ-point phonons, permittivity and Born charges with their ground state (16 atoms, 4×4×4 k-mesh, further k-points of its own for the field's response): 23 s on 16 vCPUs (AMD EPYC).", "pydefect, finite-size charge corrections, 10 runs: 2 to 4 s each on 4 vCPUs, summing to 24 s.", "Its runs, timed or not, include those on the perfect crystal, and any on an element, but not those behind its hull of competing phases."]}}